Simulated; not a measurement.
{"formula": "MgZn(TeO3)2", "space_group": "C2/c", "property": "band gap under pressure", "method": {"name": "r²SCAN, from cells of slightly less and more volume with the shape and atoms relaxed, at 0 K", "program": "dft", "known_error": "In our tests of r²SCAN on nine mostly stiff crystals without moments, the gap's dE/d ln V was on average 1.0 eV from the measured one and its dE/dP 7 meV per GPa, though a soft crystal's error per GPa can be many times that."}, "notes": ["The slopes leave out spin–orbit coupling, which can change them.", "The remaining notes are on the crystal's structure and ground state.", "The gap in r²SCAN is typically 20 to 30% too narrow, by our tests."], "caution": "Some of these results are doubtful; see the notes after them.", "structure": {"cell": {"a": 9.664, "b": 9.649, "c": 6.792, "beta": 114.84}, "sites": [["Mg", "4e", 0, 0.0576, 0.25], ["Zn", "4e", 0, 0.7427, 0.25], ["Te", "8f", 0.1893, 0.369, 0.2769], ["O", "8f", 0.0962, 0.1064, 0.6431], ["O", "8f", 0.1311, 0.3731, 0.9784], ["O", "8f", 0.1833, 0.1751, 0.3057]], "relaxed_in": "r²SCAN", "starting_structure": "a calculated one from the Alexandria database"}, "values": {"gap_slope_with_pressure_meV_per_GPa": -68.2, "gap_slope_with_log_volume_eV": 3.37, "least_direct_gap_slope_with_log_volume_eV": 3.79, "hydrostatic_bulk_modulus_GPa": 49.4}, "ground_state": {"method": "r²SCAN", "program": "dft", "energy_above_hull_meV_per_atom": 81, "band_gap_eV": 3.17, "band_gap_with_spin_orbit_eV": 3.17, "magnetic_order": "none"}, "notes_on_the_results": {"notes": ["With 2% less and more volume (steps of 0.02 in ln V), and the shape and atoms relaxed, the pressure changes by +1.04 and −0.93 GPa, which is a bulk modulus of 49.4 GPa. Each 1% of volume changes a by 0.38%, b by 0.17% and c by 0.49%, and the angles too.", "The r²SCAN gap changes by −69 meV when squeezed and by +66 meV when stretched, so dE/d ln V is 3.37 eV and dE/dP is −68.2 meV per GPa.", "The least direct gap changes by −78 meV when squeezed and by +74 meV when stretched, so its dE/d ln V is 3.79 eV and its dE/dP is −76.8 meV per GPa.", "Its elastic constants didn't settle whether the structure is mechanically stable, and these results are for it with its symmetry kept."]}, "run_times": {"this_property": ["r²SCAN relaxation in a fixed cell, 9 runs (20 atoms, 147 k-points): from 17 s (3 steps) to 50 s (7 steps) on 16 vCPUs (Intel Xeon), summing to 5.8 min.", "r²SCAN single point with band energies, 3 runs (20 atoms, 36 k-points): from 9 s (bands at 63 k-points) to 11 s (bands at 52 k-points) on 16 vCPUs (Intel Xeon), summing to 30 s.", "Together these used 1.7 vCPU-hours."]}}